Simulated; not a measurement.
{"formula": "GaP", "space_group": "F-43m", "property": "a dopant's or impurity's charge states, levels and formation energy", "of": {"defect": "Sb on Ga's site"}, "series": ["Guests on Ga's site in GaP (F-43m)", "Sb on Ga's site in different crystals"], "results": {"r²SCAN": {"method": {"name": "r²SCAN supercell at one k-point, searched from several starting structures in PBEsol, corrected for its size, and set against HSE06's band edges, with the energies of the states that are stable or nearly so from a larger supercell of 128 atoms", "program": "VASP 6.6.1 for the supercells and the alignment of the band edges, and our DFT code for the host's permittivities, gap in HSE06 and competing phases, with our own scripts for the search, the relaxations and the size correction", "known_error": "As it's run here, against 16 measured levels of s and p elements on a site (12 in Si or Ge), this method was 0.09 eV off on average, or 7% of the gap (34% at worst), where guessing mid-gap is 31% off. That passed our mark. It gave no value for 2 more. The tests of the method as it's run here weren't blind: the calculation, and our rules for which values count, were refined after results on those cases had been seen, though nothing was fitted to them. Formation energies were checked only for 8 interstitial 3d metals in Si, and were 0.43 eV (16%) from measured ones on average, and mostly too low.", "formation_energies": "They are VASP's, all shifted by under 0.01 eV, which is our DFT code's difference from it on single points at a charge of +1, each with its own elements. That is because VASP's PAW files here are lighter."}, "values": {"host_band_gap_in_HSE06_eV": 2.26, "stable_charges": [2, 1, 0, -1], "transition_levels": [{"charges": "+2/+1", "above_valence_band_eV": 0.92, "below_conduction_band_eV": 1.34}, {"charges": "+1/0", "above_valence_band_eV": 1.36, "below_conduction_band_eV": 0.9}, {"charges": "0/-1", "above_valence_band_eV": 2.14, "below_conduction_band_eV": 0.12}], "formation_energy_with_fermi_level_at_valence_band_top_eV": {"+2": 0.05, "+1": 0.97, "0": 2.33, "-1": 4.47, "-2": 6.9, "-3": 9.59, "-4": 12.08}, "formation_energy_with_fermi_level_in_mid_gap_eV": 2.1, "growth_for_these_energies": {"favours_the_defect": "most", "chemical_potentials_from_elements_at_0_K_eV": {"Sb": 0.0, "Ga": -1.05}, "in_equilibrium_with": ["elemental P", "elemental Sb"]}, "unpaired_electrons": {"+2": 0, "+1": 1, "0": 0, "-1": 1}}, "bader_charges": {"method": "Bader's partition of r²SCAN's density in our DFT code, on VASP's structures and spins, in units of e. They are usually much smaller than formal charges.", "by_the_cell's_charge": {"+2": {"guest": 0.87, "atom_that_it_replaces": 0.92, "nearest_neighbours": [{"element": "P", "count": 4, "mean_charge": -0.76, "in_the_perfect_crystal": -0.92}]}, "+1": {"guest": 0.8, "atom_that_it_replaces": 0.92, "nearest_neighbours": [{"element": "P", "count": 4, "mean_charge": -0.82, "in_the_perfect_crystal": -0.92}]}, "0": {"guest": 0.75, "atom_that_it_replaces": 0.92, "nearest_neighbours": [{"element": "P", "count": 4, "mean_charge": -0.89, "in_the_perfect_crystal": -0.92}]}, "−1": {"guest": 0.53, "atom_that_it_replaces": 0.92, "nearest_neighbours": [{"element": "P", "count": 4, "mean_charge": -0.91, "in_the_perfect_crystal": -0.92}]}}}, "second_code": {"method": "Our DFT code repeated the stable states in r²SCAN as single points on VASP's structures and spins, with its own PAW files and its own energies of the elements. It then searched each for a lower electronic state, with the spin free and the atoms held. The structures, the band edges, any change in a larger supercell and any hydrogen-like estimate are taken from the first calculation, so those aren't checked.", "levels_above_valence_band": {"(+2/+1)": {"VASP_eV": 0.92, "dft_eV": 0.94, "difference_as_percent_of_the_gap": 1.0}, "(+1/0)": {"VASP_eV": 1.36, "dft_eV": 1.35, "difference_as_percent_of_the_gap": -0.4}, "(0/−1)": {"VASP_eV": 2.14, "dft_eV": 2.15, "difference_as_percent_of_the_gap": 0.2}}, "formation_energy_from_the_elements_in_mid_gap": {"VASP_eV": 3.15, "dft_eV": 3.15, "difference_as_percent": -0.1}, "search_by_charge": {"+2": "It found no state more than 0.05 eV lower.", "+1": "It found no state more than 0.05 eV lower.", "0": "It found no state more than 0.05 eV lower.", "−1": "It found no state more than 0.05 eV lower."}}, "g0w0": {"method": "Our DFT code ran G₀W₀ from r²SCAN, without spin–orbit coupling, on the host's own cell, with a k-mesh of 4×4×4, and on the defect's closed shells, with the supercell's 54 sites and one k-point. A closed shell's quasiparticle gives the level with the atoms held, and our own code corrects that for the cell's size, taking its charge as a point. VASP's energy of the relaxation that follows is added where an electron leaves, and subtracted where one arrives. A level that takes several electrons at once is the mean of its steps. These levels weren't converged in the cell's size or checked against measurements, and a d or f level can depend strongly on the functional from which G₀W₀ starts.", "host's_gap_eV": 2.4, "levels": {"(+2/+1)": {"r²SCAN's_level_as_percent_of_HSE06's_gap": 41, "G₀W₀'s_level_above_its_valence_band_eV": 1.04, "as_percent_of_its_gap": 43, "steps": [{"from_charge": 2, "to_charge": 1, "G₀W₀'s_level_with_the_atoms_held_eV": 1.33, "r²SCAN's_relaxation_energy_eV": 0.31, "change_in_a_larger_supercell_eV": 0.02}]}, "(+1/0)": {"r²SCAN's_level_as_percent_of_HSE06's_gap": 60, "G₀W₀'s_level_above_its_valence_band_eV": 1.43, "as_percent_of_its_gap": 60, "steps": [{"from_charge": 0, "to_charge": 1, "G₀W₀'s_level_with_the_atoms_held_eV": 0.9, "r²SCAN's_relaxation_energy_eV": 0.5, "change_in_a_larger_supercell_eV": 0.04}]}, "(0/−1)": {"r²SCAN's_level_as_percent_of_HSE06's_gap": 95, "G₀W₀'s_level_above_its_valence_band_eV": 2.27, "as_percent_of_its_gap": 95, "steps": [{"from_charge": 0, "to_charge": -1, "G₀W₀'s_level_with_the_atoms_held_eV": 2.57, "r²SCAN's_relaxation_energy_eV": 0.2, "change_in_a_larger_supercell_eV": -0.09}]}}}}, "HSE06": {"method": {"name": "HSE06 supercell at one k-point, with the atoms relaxed from where r²SCAN left them after a search in PBEsol, and corrected for its size, with r²SCAN's changes of energy in a larger supercell of 128 atoms", "program": "Our DFT code, after the semilocal runs in VASP 6.6.1, with our own scripts for the search, the relaxations and the size correction", "known_error": "As it's run here, against 18 measured levels of s and p elements on a site (13 in Si or Ge), this method was 0.08 eV off on average, or 9% of the gap (36% at worst), and mostly too high, where guessing mid-gap is 32% off. That passed our mark. The tests of the method as it's run here weren't blind: the calculation, and our rules for which values count, were refined after results on those cases had been seen, though nothing was fitted to them."}, "values": {"host_band_gap_eV": 2.26, "stable_charges": [2, 1, 0, -1], "transition_levels": [{"charges": "+2/+1", "above_valence_band_eV": 1.04, "below_conduction_band_eV": 1.22}, {"charges": "+1/0", "above_valence_band_eV": 1.35, "below_conduction_band_eV": 0.91}, {"charges": "0/-1", "above_valence_band_eV": 2.2, "below_conduction_band_eV": 0.06}], "capture_of_a_carrier": {"charge_before": 2, "captures": "electron", "zero_phonon_line_eV": 1.22, "relaxation_energy_eV": 0.32, "mean_phonon_energy_meV": 37, "huang_rhys_factor": 8.6, "classical_barrier_to_nonradiative_capture_eV": 0.63, "emission_peak_if_radiative_eV": 0.9, "emission_width_at_300_K_eV": 0.33}}, "second_code": {"method": "For a random sample, VASP repeated this study in HSE06 with its own PAW files, from the same structures of r²SCAN's, which it relaxed. It shares the host's gap, the step from the supercell's k-point to the valence-band top, the permittivity and r²SCAN's changes in a larger supercell. It tried only the spins that r²SCAN had, and made no search for a lower state.", "levels_above_valence_band": {"(+2/+1)": {"dft_eV": 1.04, "VASP_eV": 1.05, "difference_as_percent_of_the_gap": 0.2}, "(+1/0)": {"dft_eV": 1.35, "VASP_eV": 1.38, "difference_as_percent_of_the_gap": 1.0}, "(0/−1)": {"dft_eV": 2.2, "VASP_eV": 2.19, "difference_as_percent_of_the_gap": -0.1}}, "formation_energy_from_the_elements_in_mid_gap": {"dft_eV": 3.19, "VASP_eV": 3.14, "difference_as_percent": -1.6}}}, "DD-RSH-CAM": {"method": {"name": "DD-RSH-CAM supercell at one k-point, with the atoms relaxed from where r²SCAN left them after a search in PBEsol, and corrected for its size, with r²SCAN's changes of energy in a larger supercell of 128 atoms", "program": "Our DFT code, after the semilocal runs in VASP 6.6.1, with our own scripts for the search, the relaxations and the size correction", "known_error": "As it's run here, against 16 measured levels of s and p elements on a site (13 in Si or Ge), this method was 0.10 eV off on average, or 10% of the gap (42% at worst), and mostly too high, where guessing mid-gap is 31% off. That passed our mark. It gave no value for 2 more. The tests of the method as it's run here weren't blind: the calculation, and our rules for which values count, were refined after results on those cases had been seen, though nothing was fitted to them."}, "values": {"host_band_gap_eV": 2.31, "stable_charges": [2, 1, 0, -1], "transition_levels": [{"charges": "+2/+1", "above_valence_band_eV": 1.12, "below_conduction_band_eV": 1.2}, {"charges": "+1/0", "above_valence_band_eV": 1.38, "below_conduction_band_eV": 0.93}, {"charges": "0/-1", "above_valence_band_eV": 2.23, "below_conduction_band_eV": 0.08}], "capture_of_a_carrier": {"charge_before": 2, "captures": "electron", "zero_phonon_line_eV": 1.2, "relaxation_energy_eV": 0.33, "mean_phonon_energy_meV": 37, "huang_rhys_factor": 8.9, "classical_barrier_to_nonradiative_capture_eV": 0.58, "emission_peak_if_radiative_eV": 0.87, "emission_width_at_300_K_eV": 0.33}}, "second_code": {"method": "For a random sample, VASP repeated this study in DD-RSH-CAM with its own PAW files, from the same structures of r²SCAN's, which it relaxed. It shares the host's gap, the step from the supercell's k-point to the valence-band top, the permittivity and r²SCAN's changes in a larger supercell. It tried only the spins that r²SCAN had, and made no search for a lower state."}}}, "formation_energy_from_the_elements_in_mid_gap": {"about": "The guest comes from its element at 0 K, and any atom that it replaces returns to its own, so no compound limits their chemical potentials. The Fermi level is in the middle of HSE06's gap, and each method has its own lowest charge there. The elements have r²SCAN's structures and magnetic orders in each method, but for weak moments and moves worth under 0.05 eV, and any change that r²SCAN found in a larger supercell is added in each. Unless it's noted otherwise, the r²SCAN and rev-vdW-DF2 values are VASP's, shifted by our DFT code's difference from it on single points in r²SCAN. The HSE06 value comes from the same code and supercells as its levels, with no dispersion forces. The rev-vdW-DF2 value comes from single points in VASP on r²SCAN's structures and spins, at each charge within 0.5 eV of the lowest in r²SCAN. HSE06's and rev-vdW-DF2's formation energies haven't been checked against measurements.", "r²SCAN": {"program": "VASP, shifted towards our DFT code", "charge": 1, "energy_eV": 3.15}, "HSE06": {"program": "our DFT code", "charge": 1, "energy_eV": 3.19, "by_charge_with_fermi_level_at_valence_band_top_eV": {"+2": 1.02, "+1": 2.06, "0": 3.42, "−1": 5.61}}, "rev-vdW-DF2": {"program": "VASP, shifted towards our DFT code", "charge": 1, "energy_eV": 3.02}, "agreement": {"on_the_sign": "they agree", "spread_eV": 0.17, "spread_as_percent_of_the_mean_size": 5}}, "explaining_quantities": {"about": "These are for the first supercell, and the charges that came out stable, except those whose energy is only an estimate. Each functional relaxes from the last one's structure, and stops once it's predicted to gain under 8 meV more (16 in r²SCAN, after its first step), so distances may be a few hundredths of an Å off its own minimum, or still the last one's. One k-point can split bonds that should be equal, by as much as 6% for a soft centre in a narrow gap, and so a splitting of that size doesn't show a real distortion. A guest's move off its site may be false too. Orbitals are Kohn–Sham ones at the supercell's one k-point, which misses the band edges, and count from that functional's own valence-band top with no correction for the cell's charge, so they aren't transition levels. The nearest atoms needn't all be bonded.", "host_band_edges_on_r²SCAN's_structure_with_the_mean_potentials_aligned": {"r²SCAN": {"valence_band_top_eV": 0.0, "conduction_band_bottom_eV": 1.85}, "HSE06": {"valence_band_top_eV": -0.25, "conduction_band_bottom_eV": 2.01}}, "host_static_permittivity_in_r²SCAN_principal_values": [11.4, 11.4, 11.4], "r²SCAN": {"moments_and_shares": "within VASP's atomic spheres", "nearest_atoms_of_the_replaced_atom_Å": {"P": [2.36, 2.36, 2.36, 2.36]}, "by_charge": {"+2": {"no_atom_moved_in_this_functional": true, "nearest_atoms_Å": {"P": [2.5, 2.5, 2.5, 2.5]}, "guest_off_its_site_Å": 0.04, "largest_move_of_a_host_atom_Å": 0.17, "the_cell's_moment_μB": 0, "highest_filled_orbital": {"eV": -0.22, "percent_on_the_guest": 0}, "lowest_empty_orbital": {"eV": 1.27, "percent_on_the_guest": 26}}, "+1": {"no_atom_moved_in_this_functional": true, "nearest_atoms_Å": {"P": [2.54, 2.54, 2.56, 2.56]}, "guest_off_its_site_Å": 0.1, "largest_move_of_a_host_atom_Å": 0.26, "the_cell's_moment_μB": 1, "moment_on_the_guest_μB": 0.11, "highest_filled_orbital": {"eV": 0.92, "percent_on_the_guest": 26}, "lowest_empty_orbital": {"eV": 1.5, "percent_on_the_guest": 24}}, "0": {"nearest_atoms_Å": {"P": [2.55, 2.58, 2.58, 2.73]}, "largest_move_of_a_host_atom_Å": 0.36, "the_cell's_moment_μB": 0, "highest_filled_orbital": {"eV": 0.82, "percent_on_the_guest": 24}, "lowest_empty_orbital": {"eV": 1.99, "percent_on_the_guest": 28}}, "-1": {"nearest_atoms_Å": {"P": [2.57, 2.57, 2.58, 2.91]}, "guest_off_its_site_Å": 0.79, "largest_move_of_a_host_atom_Å": 0.47, "the_cell's_moment_μB": 1, "moment_on_the_guest_μB": 0.18, "highest_filled_orbital": {"eV": 1.69, "percent_on_the_guest": 32}, "lowest_empty_orbital": {"eV": 2.11, "percent_on_the_guest": 22}}}}, "HSE06": {"moments_and_shares": "Hirshfeld's and Voronoi's, in our DFT code", "nearest_atoms_of_the_replaced_atom_Å": {"P": [2.36, 2.36, 2.36, 2.36]}, "by_charge": {"+2": {"nearest_atoms_Å": {"P": [2.48, 2.48, 2.48, 2.48]}, "guest_off_its_site_Å": 0.03, "largest_move_of_a_host_atom_Å": 0.14, "the_cell's_moment_μB": 0, "highest_filled_orbital": {"eV": -0.29, "percent_on_the_guest": 0}, "lowest_empty_orbital": {"eV": 1.84, "percent_on_the_guest": 16}}, "+1": {"nearest_atoms_Å": {"P": [2.52, 2.52, 2.56, 2.56]}, "guest_off_its_site_Å": 0.12, "largest_move_of_a_host_atom_Å": 0.27, "the_cell's_moment_μB": 1, "moment_on_the_guest_μB": 0.17, "highest_filled_orbital": {"eV": 1.0, "percent_on_the_guest": 18}, "lowest_empty_orbital": {"eV": 1.92, "percent_on_the_guest": 16}}, "0": {"nearest_atoms_Å": {"P": [2.54, 2.57, 2.58, 2.67]}, "largest_move_of_a_host_atom_Å": 0.36, "the_cell's_moment_μB": 0, "highest_filled_orbital": {"eV": 0.88, "percent_on_the_guest": 19}, "lowest_empty_orbital": {"eV": 2.48, "percent_on_the_guest": 18}}, "-1": {"nearest_atoms_Å": {"P": [2.55, 2.56, 2.57, 2.89]}, "guest_off_its_site_Å": 0.81, "largest_move_of_a_host_atom_Å": 0.46, "the_cell's_moment_μB": 1, "moment_on_the_guest_μB": 0.31, "highest_filled_orbital": {"eV": 1.79, "percent_on_the_guest": 27}, "lowest_empty_orbital": {"eV": 2.51, "percent_on_the_guest": 18}}}}, "DD-RSH-CAM": {"moments_and_shares": "Hirshfeld's and Voronoi's, in our DFT code", "nearest_atoms_of_the_replaced_atom_Å": {"P": [2.36, 2.36, 2.36, 2.36]}, "by_charge": {"+2": {"nearest_atoms_Å": {"P": [2.47, 2.47, 2.48, 2.48]}, "guest_off_its_site_Å": 0.03, "largest_move_of_a_host_atom_Å": 0.14, "the_cell's_moment_μB": 0, "highest_filled_orbital": {"eV": -0.28, "percent_on_the_guest": 0}, "lowest_empty_orbital": {"eV": 1.97, "percent_on_the_guest": 16}}, "+1": {"nearest_atoms_Å": {"P": [2.51, 2.52, 2.55, 2.55]}, "guest_off_its_site_Å": 0.13, "largest_move_of_a_host_atom_Å": 0.26, "the_cell's_moment_μB": 1, "moment_on_the_guest_μB": 0.17, "highest_filled_orbital": {"eV": 1.04, "percent_on_the_guest": 18}, "lowest_empty_orbital": {"eV": 2.04, "percent_on_the_guest": 16}}, "0": {"nearest_atoms_Å": {"P": [2.54, 2.56, 2.57, 2.67]}, "largest_move_of_a_host_atom_Å": 0.35, "the_cell's_moment_μB": 0, "highest_filled_orbital": {"eV": 0.87, "percent_on_the_guest": 20}, "lowest_empty_orbital": {"eV": 2.56, "percent_on_the_guest": 18}}, "-1": {"nearest_atoms_Å": {"P": [2.55, 2.56, 2.56, 2.86]}, "guest_off_its_site_Å": 0.82, "largest_move_of_a_host_atom_Å": 0.46, "the_cell's_moment_μB": 1, "moment_on_the_guest_μB": 0.28, "highest_filled_orbital": {"eV": 1.79, "percent_on_the_guest": 25}, "lowest_empty_orbital": {"eV": 2.58, "percent_on_the_guest": 17}}}}}, "structure": {"host": {"relaxed_in": "r²SCAN", "relaxed_by": "our DFT code", "cell": {"a": 5.452}, "sites": [["Ga", "4a", 0, 0, 0], ["P", "4c", 0.25, 0.25, 0.25]], "starting_structure": "a measured one from the Crystallography Open Database"}, "defect_in_r²SCAN": {"supercell_vectors_Å": [[-8.178, 0.0, 8.178], [0.0, 8.178, 8.178], [-8.178, 8.178, 0.0]], "the_16_nearest_atoms_from_the_guest_by_charge_Å": {"+2": [["P", 1.43, -1.48, -1.41], ["P", -1.41, -1.48, 1.43], ["P", -1.46, 1.41, -1.46], ["P", 1.47, 1.4, 1.47], ["Ga", -2.77, 2.74, 0.05], ["Ga", -0.04, 2.73, 2.78], ["Ga", 0.05, 2.74, -2.77], ["Ga", 2.78, 2.73, -0.03], ["Ga", -2.75, 0.01, 2.76], ["Ga", 2.76, 0.0, -2.75], ["Ga", -2.77, -0.1, -2.77], ["Ga", -2.75, -2.8, -0.05], ["Ga", -0.05, -2.8, -2.75], ["Ga", 2.78, -0.1, 2.78], ["Ga", 2.76, -2.8, 0.07], ["Ga", 0.07, -2.8, 2.77]], "+1": [["P", 1.42, 1.56, 1.42], ["P", -1.44, 1.51, -1.45], ["P", 1.49, -1.37, -1.57], ["P", -1.57, -1.37, 1.49], ["Ga", -0.02, -2.66, 2.73], ["Ga", 2.73, -2.67, -0.02], ["Ga", 2.72, 0.06, 2.72], ["Ga", -0.05, -2.67, -2.8], ["Ga", -2.8, -2.67, -0.04], ["Ga", -2.77, 0.05, -2.77], ["Ga", -0.07, 2.85, 2.73], ["Ga", 2.73, 2.85, -0.07], ["Ga", -2.82, 0.13, 2.76], ["Ga", 2.76, 0.13, -2.82], ["Ga", -2.78, 2.83, 0.01], ["Ga", 0.01, 2.83, -2.78]], "0": [["P", 1.16, 1.96, 1.15], ["P", 1.2, -1.11, -1.99], ["P", -2.0, -1.11, 1.2], ["P", -1.57, 1.59, -1.57], ["Ga", -0.41, -2.37, 2.42], ["Ga", 2.42, -2.38, -0.4], ["Ga", 2.42, 0.41, 2.42], ["P", 0.97, -3.66, 0.97], ["P", 0.98, -0.96, 3.72], ["Ga", -0.35, -2.39, -3.14], ["P", 3.72, -0.96, 0.99], ["Ga", -3.15, -2.39, -0.35], ["Ga", -0.38, 3.16, 2.42], ["Ga", 2.42, 3.17, -0.38], ["Ga", 2.44, 0.41, -3.18], ["Ga", -3.19, 0.41, 2.44]], "-1": [["P", 1.09, 2.05, 1.1], ["P", 1.31, -0.91, -2.02], ["P", -2.03, -0.9, 1.31], ["P", -1.59, 1.86, -1.58], ["Ga", 2.43, -2.14, -0.39], ["Ga", -0.4, -2.14, 2.44], ["Ga", 2.4, 0.61, 2.41], ["P", 0.98, -3.42, 1.0], ["Ga", -0.32, -2.13, -3.13], ["Ga", -3.15, -2.13, -0.3], ["P", 3.74, -0.74, 1.0], ["P", 0.98, -0.74, 3.75], ["Ga", 2.44, 0.68, -3.17], ["Ga", -3.19, 0.67, 2.45], ["Ga", 2.36, 3.35, -0.36], ["Ga", -0.38, 3.35, 2.38]]}}}, "notes": {"on all the methods": ["Charges from +2 to −4 were calculated, in a supercell of 54 atoms whose images lie 11.6 Å apart. There, at one mean-value k-point, away from Γ, VASP relaxed 81 defect structures with PBEsol, and then, with r²SCAN, the best at each charge that the defect held. A relaxation stops, often at its first step in the second functional, once it is predicted to gain under 4 meV more in the first or 8 meV in the second (16 after its first step), and that gain is counted. One that runs out of steps may have up to 50 meV left. The size correction (after Kumagai and Oba) uses a static permittivity of 11.4. Of the structures in PBEsol, 44 began from random distortions, at charges of +2, +1, 0, −1 and −2. Where PBEsol left other forms near the best there, the lowest few were relaxed in r²SCAN too. Last, twelve in PBEsol began from the best structure of a nearby charge. That stage found no clearly lower state that is counted.", "Only the nearest neighbours are listed, so longer bonds may be left out.", "Every value leaves out spin–orbit coupling, which in r²SCAN narrows the host's gap by 0.03 eV (1%).", "The host was relaxed with its symmetry kept. On a coarser k-mesh that both codes took, VASP's gap with the supercell's PAW files differs from our DFT code's in HSE06 by +0.000 eV (+0.0%), and in DD-RSH-CAM by +0.011 eV (+0.5%).", "DD-RSH-CAM's share of exact exchange comes from the electronic permittivity in r²SCAN, and wasn't made self-consistent. Fitted to the screening in the random-phase approximation on r²SCAN's bands, its inverse range is 1.25 Å⁻¹.", "The search can still miss a lower structure. In 91 settled defects of a random sample, twelve further random starting structures at each charge that they held lowered the least energy at some Fermi level by over 0.1 eV in 11, in r²SCAN's first supercell. The median of those falls was 0.4 eV (17% of the gap), and the largest 1.9 eV. Counting unstable charges too, 27 of 424 states fell by over 0.1 eV. This record's values include no such further random structures.", "To scale any error here, 0.1 eV is 4.4% of this crystal's gap in HSE06. The tests and other runs of ours that the methods' notes cite mostly used earlier builds of the programs."], "on r²SCAN": ["Aligned by the mean electrostatic potential, HSE06's valence-band top lies 0.25 eV below r²SCAN's, and its conduction-band bottom 0.16 eV above r²SCAN's, whose gap is 1.85 eV with the supercell's settings. Unless it is said below, a deep level stays put while those edges move, so its depth changes by that edge's shift.", "With r²SCAN, VASP also relaxed the states that are stable or nearly so in a larger supercell, of 128 atoms whose images lie 15.4 Å apart, and corrected them likewise. That changed their energies by 0.00 eV at +2, +0.03 eV at +1, +0.06 eV at 0, −0.03 eV at −1 and +0.04 eV at −2. The results include those changes, while the structures and the relaxation that follows a capture are the first cell's. Any other charge takes the change of the nearest one that was repeated. Counting from the valence-band top, the first cell alone gave (+2/+1) at 0.90 eV; (+1/0) at 1.33 eV; (0/−1) at 2.23 eV.", "At a charge of +2, it has 4 P at 2.50 Å, where Ga had 4 P at 2.36 Å. At a charge of +1, with one unpaired electron and 81% of the atoms' spin on three P and one Sb, it has 4 P at 2.55 Å, where Ga had 4 P at 2.36 Å. At a charge of 0, it has 4 P at 2.55 to 2.73 Å, where Ga had 4 P at 2.36 Å, and lies 0.6 Å off the site. At a charge of −1, with one unpaired electron and 57% of the atoms' spin on one Sb and one P, it has 4 P at 2.57 to 2.91 Å, where Ga had 4 P at 2.36 Å, and lies 0.8 Å off the site.", "At a charge of −2 it or the atoms near it can rearrange, but the best such structure that was found misses being stable by 0.17 eV where it comes nearest: it has 4 P at 2.53 to 2.94 Å and 1 Ga at 2.84 Å, where Ga had 4 P at 2.36 Å, and lies 0.9 Å off the site, and one P atom has moved 1.2 Å away from the defect's site.", "Of that relaxation, 0.03 eV is the correction for the cell's size, mostly for the ions' polarisation beyond it. The motion and its forces are only those within the cell. By the forces that set off that motion, the phonons' mean energy is 36 meV, and so the Huang–Rhys factor is 8.7. That makes the band 0.25 eV wide at half its height in the cold, and 0.32 eV at 300 K. The two states' parabolas cross 0.85 eV up, which is the classical barrier to capture without light. Any error in HSE06's gap passes into these energies. Stiff modes rule the phonons' mean energy, so the Huang–Rhys factor is a lower bound. In our tests of an earlier version of this method in GaN, emission peaks were 0.15 to 0.9 eV too low, or 4 to 26% of its gap.", "At a charge of −3 and −4, where it isn't stable, the last carriers may be the band's own, which only so small a cell holds near the defect. The size correction reaches 1.7 eV in the first supercell, so the energy at a charge of −4 is less sure. The level (0/−1) lies inside r²SCAN's own conduction band, and would leave the gap if it moved with that edge to HSE06's.", "The chemical potentials rest on energies at 0 K in r²SCAN, by our DFT code, of the elements, the host and any competing phases, each relaxed within its symmetry and searched for lower magnetic states in small cells. Those phases were picked from lists of known and predicted crystals by earlier calculations and learned potentials' estimates, so one may have been missed. Unmeasured cells that seem to be only the host with a little of the guest weren't counted."], "on HSE06": ["Our DFT code then relaxed the perfect cell and eight of the defect's structures in HSE06, on the same lattice. The perfect cell's atoms hardly moved. The valence-band top is the perfect cell's highest level, moved by HSE06's step from its k-point to the true top, and the gap of 2.3 eV is HSE06's by our DFT code.", "At each structure's end our DFT code searched for a lower electronic state, with the net spin free. The atoms were held in that search, so it can miss a state that is lower only once they have moved. For the states that count it found none more than 0.03 eV lower.", "With r²SCAN, VASP also relaxed the states that are stable or nearly so in a larger supercell, of 128 atoms whose images lie 15.4 Å apart, and corrected them likewise. That changed their energies by 0.00 eV at +2, +0.03 eV at +1, +0.06 eV at 0, −0.03 eV at −1 and +0.04 eV at −2. HSE06 wasn't run in that cell, and its energies at those charges are given the same changes. Any other charge takes the change of the nearest one that was repeated.", "As the Fermi level rises through the gap, the defect's charge goes from +2 to +1, then 0, then −1. (+2/+1) lies 1.04 eV above the valence-band top and 1.22 eV below the conduction-band bottom. (+1/0) lies 1.35 eV above the valence-band top and 0.91 eV below the conduction-band bottom. (0/−1) lies 2.20 eV above the valence-band top and 0.06 eV below the conduction-band bottom.", "Counting from the valence-band top, the study from r²SCAN's energies, in the same gap, has (+2/+1) at 0.92 eV; (+1/0) at 1.36 eV; (0/−1) at 2.14 eV.", "At a charge of +2, it has 4 P at 2.48 Å, where Ga had 4 P at 2.36 Å. At a charge of +1, with one unpaired electron and 59% of the atoms' spin on two P and one Sb, it has 4 P at 2.52 to 2.56 Å, where Ga had 4 P at 2.36 Å. At a charge of 0, it has 4 P at 2.54 to 2.67 Å, where Ga had 4 P at 2.36 Å, and lies 0.6 Å off the site. At a charge of −1, with one unpaired electron and 44% of the atoms' spin on one Sb and one P, it has 4 P at 2.55 to 2.89 Å, where Ga had 4 P at 2.36 Å, and lies 0.8 Å off the site.", "At a charge of −2 it can rearrange, but the best such structure that was found misses being stable by 0.14 eV where it comes nearest: it has 4 P at 2.51 to 2.94 Å and 1 Ga at 2.81 Å, where Ga had 4 P at 2.36 Å, and lies 0.9 Å off the site, and one P atom has moved 1.2 Å away from the defect's site.", "The defect's own relaxation in HSE06 gained 0.01 eV at +2, 0.01 eV at +1, 0.02 eV at 0, 0.02 eV at −1, 0.02 eV at −2, 0.01 eV at −3 and 0.01 eV at −4.", "At a charge of +2 the defect can capture an electron from the conduction-band bottom, which frees 1.22 eV. The atoms then move, by 2.7 amu^½ Å in mass-weighted distance, and give 0.32 eV to phonons, so the emission peaks at 0.90 eV. Of that relaxation, 0.03 eV is the correction for the cell's size, mostly for the ions' polarisation beyond it. The motion and its forces are only those within the cell. By the forces that set off that motion, the phonons' mean energy is 37 meV, and so the Huang–Rhys factor is 8.6. That makes the band 0.26 eV wide at half its height in the cold, and 0.33 eV at 300 K. The two states' parabolas cross 0.63 eV up, which is the classical barrier to capture without light. Any error in HSE06's gap passes into these energies. Stiff modes rule the phonons' mean energy, so the Huang–Rhys factor is a lower bound. This hybrid's light, as it's calculated here, wasn't checked against measurement.", "The level (0/−1) lies so near the conduction-band bottom that the charge −1 may not be stable."], "on DD-RSH-CAM": ["Our DFT code then relaxed the perfect cell and eight of the defect's structures in DD-RSH-CAM, on the same lattice. The perfect cell's atoms hardly moved. The valence-band top is the perfect cell's highest level, moved by DD-RSH-CAM's step from its k-point to the true top, and the gap of 2.3 eV is DD-RSH-CAM's by our DFT code. DD-RSH-CAM's share of exact exchange falls from 100% at short range to 11% at long range, which is the inverse of the crystal's electronic permittivity, and is half way between at 0.4 Å.", "At each structure's end our DFT code searched for a lower electronic state, with the net spin free. The atoms were held in that search, so it can miss a state that is lower only once they have moved. For the states that count it found none more than 0.03 eV lower.", "With r²SCAN, VASP also relaxed the states that are stable or nearly so in a larger supercell, of 128 atoms whose images lie 15.4 Å apart, and corrected them likewise. That changed their energies by 0.00 eV at +2, +0.03 eV at +1, +0.06 eV at 0, −0.03 eV at −1 and +0.04 eV at −2. DD-RSH-CAM wasn't run in that cell, and its energies at those charges are given the same changes. Any other charge takes the change of the nearest one that was repeated.", "As the Fermi level rises through the gap, the defect's charge goes from +2 to +1, then 0, then −1. (+2/+1) lies 1.12 eV above the valence-band top and 1.20 eV below the conduction-band bottom. (+1/0) lies 1.38 eV above the valence-band top and 0.93 eV below the conduction-band bottom. (0/−1) lies 2.23 eV above the valence-band top and 0.08 eV below the conduction-band bottom.", "Counting from the valence-band top, the study from r²SCAN's energies, in HSE06's gap of 2.3 eV, has (+2/+1) at 0.92 eV; (+1/0) at 1.36 eV; (0/−1) at 2.14 eV.", "At a charge of +2, it has 4 P at 2.47 Å, where Ga had 4 P at 2.36 Å. At a charge of +1, with one unpaired electron and 59% of the atoms' spin on two P and one Sb, it has 4 P at 2.51 to 2.55 Å, where Ga had 4 P at 2.36 Å. At a charge of 0, it has 4 P at 2.54 to 2.67 Å, where Ga had 4 P at 2.36 Å, and lies 0.6 Å off the site. At a charge of −1, with one unpaired electron and 40% of the atoms' spin on one Sb and one P, it has 4 P at 2.55 to 2.86 Å, where Ga had 4 P at 2.36 Å, and lies 0.8 Å off the site.", "At a charge of −2 it can rearrange, but the best such structure that was found misses being stable by 0.10 eV where it comes nearest: it has 4 P at 2.51 to 2.90 Å and 1 Ga at 2.81 Å, where Ga had 4 P at 2.36 Å, and lies 0.9 Å off the site, and one P atom has moved 1.2 Å away from the defect's site.", "The defect's own relaxation in DD-RSH-CAM gained 0.01 eV at +2, 0.01 eV at +1, 0.03 eV at 0, 0.03 eV at −1, 0.03 eV at −2, 0.03 eV at −3 and 0.03 eV at −4.", "At a charge of +2 the defect can capture an electron from the conduction-band bottom, which frees 1.20 eV. The atoms then move, by 2.8 amu^½ Å in mass-weighted distance, and give 0.33 eV to phonons, so the emission peaks at 0.87 eV. Of that relaxation, 0.03 eV is the correction for the cell's size, mostly for the ions' polarisation beyond it. The motion and its forces are only those within the cell. By the forces that set off that motion, the phonons' mean energy is 37 meV, and so the Huang–Rhys factor is 8.9. That makes the band 0.26 eV wide at half its height in the cold, and 0.33 eV at 300 K. The two states' parabolas cross 0.58 eV up, which is the classical barrier to capture without light. Any error in DD-RSH-CAM's gap passes into these energies. Stiff modes rule the phonons' mean energy, so the Huang–Rhys factor is a lower bound. This hybrid's light, as it's calculated here, wasn't checked against measurement.", "The level (0/−1) lies so near the conduction-band bottom that the charge −1 may not be stable."]}, "run_times": ["HSE06 single point, with a search for lower states, in our DFT code, 2 runs (54 atoms): 87 to 393 s each on 8 vCPUs (AMD EPYC, Intel Xeon).", "HSE06 relaxation, with a search for lower states, in our DFT code, 10 runs (54 atoms): 44 to 1,104 s each on 8 vCPUs (AMD EPYC, Intel Xeon).", "HSE06 band edges of the host in our DFT code (2 atoms): 6 s on 16 vCPUs (AMD EPYC).", "DD-RSH-CAM single point, with a search for lower states, in our DFT code, 2 runs (54 atoms): 125 to 385 s each on 8 vCPUs (AMD EPYC, Intel Xeon).", "DD-RSH-CAM relaxation, with a search for lower states, in our DFT code, 10 runs (54 atoms): 57 to 1,972 s each on 8 vCPUs (AMD EPYC, Intel Xeon).", "DD-RSH-CAM band edges of the host in our DFT code (2 atoms): 6 s on 16 vCPUs (AMD EPYC).", "HSE06 single point of a reference in our DFT code, 2 runs (2 to 4 atoms): 18 to 23 s each on 8 vCPUs (AMD EPYC).", "r²SCAN single point, with a search for lower states, in our DFT code, 5 runs (54 atoms): 28 to 219 s each on 8 vCPUs (AMD EPYC, Intel Xeon).", "r²SCAN single point of a reference in our DFT code, 2 runs (2 to 4 atoms): 6 s each on 8 vCPUs (AMD EPYC, Intel Xeon).", "G₀W₀ of the host in our DFT code (2 atoms): 6 s on 16 vCPUs (AMD EPYC).", "G₀W₀ of a doped supercell in our DFT code, 2 runs (54 atoms): 105 to 212 s each on 16 vCPUs (Intel Xeon)."]}